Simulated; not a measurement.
{"formula": "Sc2TiNi4Ge4", "space_group": "Immm", "property": "electric field gradients and quadrupole couplings", "method": {"name": "r²SCAN", "program": "our DFT code", "known_error": "In our tests on 74 crystals, none a known magnet or with a U, 83 quadrupole couplings lay typically 10% from the measured ones, but small ones can be far off, and in four salts with nearly degenerate d orbitals Fe's Mössbauer splittings were mostly 1.6 to 3 times too large."}, "notes": ["The gradients are for atoms at rest. Vzz is the tensor's principal value of largest size. A coupling is the size of eQVzz/h, for the isotope's tabulated quadrupole moment Q (Stone, IAEA, INDC(NDS)-0833, 2021). A site's number counts its element's sites in the structure's order.", "The gradient at Ni is less sure than the known error says. In our repeats of gradients over 0.3 × 10²¹ V/m² that passed our other checks, our DFT code's and VASP's sizes differed by over a quarter at 17 of 48 sites of Ni and 12 of 44 of Ir, against 4% of all others.", "The gradients are those of the magnetic state, whose order, uneven filling of the orbitals or slight distortion can give a site a gradient or an asymmetry that the structure's symmetry forbids. Where it makes a site's atoms differ, the largest is given. An NQR line leaves out the hyperfine field of that order, which would split it."], "caution": "Some of these results are doubtful; see the notes after them.", "structure": {"cell": {"a": 3.864, "b": 6.478, "c": 12.766}, "sites": [["Sc", "4i", 0, 0, 0.373], ["Ti", "2b", 0, 0.5, 0.5], ["Ni", "8l", 0, 0.198, 0.1787], ["Ge", "4g", 0, 0.2912, 0], ["Ge", "4j", 0.5, 0, 0.2132]], "relaxed_in": "r²SCAN", "starting_structure": "a calculated one from the Open Quantum Materials Database"}, "values": {"sites": {"Sc": {"Vzz_1e21_V_per_m2": 1.16, "asymmetry": 0.89, "Vzz_axis": "along b", "isotope": "45Sc", "quadrupole_coupling_size_MHz": 6.17, "highest_NQR_line_MHz": 1.21}, "Ti": {"Vzz_1e21_V_per_m2": -0.35, "asymmetry": 0.19, "isotope": "49Ti", "quadrupole_coupling_size_MHz": 2.07, "highest_NQR_line_MHz": 0.441}, "Ni": {"Vzz_1e21_V_per_m2": -2.52, "asymmetry": 0.32, "isotope": "61Ni", "quadrupole_coupling_size_MHz": 9.89, "highest_NQR_line_MHz": 5.03}, "Ge1": {"Vzz_1e21_V_per_m2": 9.74, "asymmetry": 0.36, "isotope": "73Ge", "quadrupole_coupling_size_MHz": 46.1, "highest_NQR_line_MHz": 7.61}, "Ge2": {"Vzz_1e21_V_per_m2": -5.53, "asymmetry": 0.47, "isotope": "73Ge", "quadrupole_coupling_size_MHz": 26.2, "highest_NQR_line_MHz": 4.28}}}, "ground_state": {"method": "r²SCAN", "program": "our DFT code", "energy_above_hull_meV_per_atom": 48, "magnetic_order": "ferromagnetic", "kind_of_order_is_decided_in_this_method": false}, "notes_on_the_results": {"notes": ["At Ti, Ni, Ge1 and Ge2, a coarser mesh of k-points may change the gradient by up to a quarter, or by 0.04 × 10²¹ V/m² where it is small.", "Where the asymmetry is near 1, Vzz's sign and axis say little.", "The remaining notes are on the crystal's structure and ground state.", "The magnetic order is undecided, since the lowest states are too close to rank with confidence. DFT often gives a metal weak moments that the real one lacks, so this one's may not be real."]}, "run_times": {"this_property": ["Our DFT code, r²SCAN single point with electric field gradients, 2 runs (11 atoms, spin-polarised): 52 s (648 k-points) and 2.0 min (1,280 k-points) on 16 vCPUs (AMD EPYC)."]}}